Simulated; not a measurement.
{"formula": "K2Ca3Cl8", "space_group": "C2/m", "property": "refractive index and optical absorption", "method": {"name": "r²SCAN+rVV10 by independent particles, moved to HSE06's gap, without excitons, local fields, phonons or spin–orbit coupling", "program": "dft", "known_error": "In our tests on 54 crystals with direct gaps over 1.2 eV, it missed the refractive index measured below the gap by 3% on average, while Abbe numbers were about a quarter too high, and absorption near the edge was often only half the measured."}, "notes": ["The onsets rest on HSE06's gap, which is too narrow in such halides, and leave out excitons, which lower a real edge and so take back part of that error. In our tests on five, that gap lay from 1.5 eV under the measured edge of absorption to 0.3 above it.", "The remaining notes are on the crystal's structure and ground state.", "The gap of a halide in r²SCAN+rVV10 is typically 25 to 35% too narrow, by our tests."], "structure": {"cell": {"a": 14.917, "b": 8.176, "c": 6.962, "beta": 109.35}, "sites": [["K", "4i", 0.2697, 0, 0.8393], ["Ca", "2a", 0, 0, 0], ["Ca", "4h", 0, 0.2599, 0.5], ["Cl", "4i", 0.1029, 0, 0.4098], ["Cl", "4i", 0.3863, 0, 0.5493], ["Cl", "8j", 0.1084, 0.2273, 0.898]], "relaxed_in": "r²SCAN+rVV10", "starting_structure": "a calculated one from the Open Quantum Materials Database"}, "values": {"refractive_index_at_long_wavelengths": 1.58, "electronic_permittivity": 2.51, "refractive_index_at_589_nm": 1.6, "refractive_index_at_589_nm_by_polarisation": {"nearly perpendicular to the bc plane": 1.6, "at 6° from c": 1.6, "along b": 1.61}, "birefringence_at_long_wavelengths": 0.009, "birefringence_at_589_nm": 0.01, "abbe_number": 48, "onset_of_direct_absorption_at_1_per_μm_eV": 7.01, "onset_above_band_gap_eV": 0.16, "onset_of_direct_absorption_at_10_per_μm_eV": 7.48, "direct_absorption_at_589_nm_per_μm": 0, "efficiency_of_an_ideal_solar_cell_0.5_μm_thick_by_direct_absorption_percent": 0.0}, "ground_state": {"method": "r²SCAN+rVV10", "program": "dft", "energy_above_hull_meV_per_atom": 31, "magnetic_order": "none"}, "notes_on_the_results": {"notes": ["Every transition is moved up by 0.80 eV, which makes the least direct gap 6.97 eV, as in HSE06. The band gap in HSE06 is 6.84 eV, and without phonons nothing is absorbed between the two.", "The transition across r²SCAN+rVV10's least direct gap, at Γ, is allowed: its Kane energy 2|p|²/m is 1.30 eV, as a mean over polarisations. That is summed over the 2 transitions within about 0.03 eV of the lowest. Another strong transition lies only 0.04 eV higher, and isn't counted.", "The polarisations' onsets lie close together: their spread, from where one reaches 1 per μm to where all do, is 0.04 eV.", "Up to 14 eV, the mean ε₂, smoothed by 0.1 eV, has peaks of 3.3 at 8.3 eV and 3.8 at 10.2 eV."]}, "run_times": {"this_property": ["HSE06 single point with band energies (13 atoms, 16 k-points, bands at 4 k-points): 14 s on 16 vCPUs (AMD EPYC).", "r²SCAN+rVV10 single point with independent-particle optics (13 atoms, 48 k-points, 143 bands, k·p interpolation between the k-points): 2.0 min on 4 vCPUs (Intel Xeon).", "r²SCAN+rVV10 single point with independent-particle optics (13 atoms, 48 k-points, 1 k-point for the optics, 59 empty bands): 49 s on 4 vCPUs (Intel Xeon).", "Together these used 15 vCPU-minutes."]}}